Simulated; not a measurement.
{"formula": "SrCo2Al9", "space_group": "P6/mmm", "property": "vacancy", "of": {"defect": "Co vacancy", "charge": 0}, "method": {"name": "r²SCAN supercell, relaxed in a fixed cell", "program": "dft", "known_error": "In 25 pure metals the vacancy's energy was 0.3 eV from the measured one on average and up to 1.1 eV off; no alloy or metallic compound was checked, and of magnetic compounds only two oxides, whose O vacancies were 0.3 and 0.9 eV too high."}, "notes": ["It is in a supercell of 72 atoms that repeats every 11.1 Å.", "In the compound the chemical potential of Co is at most its element's, and wherever it is lower, the vacancy costs less by as much."], "values": {"formation_energy_with_its_atom_put_in_its_element_eV": 2.24, "the_same_with_no_atom_moved_eV": 2.51, "element_as": "ferromagnetic fcc Co (space group Fm-3m, lower in r²SCAN than its usual form)", "change_of_net_moment_muB": 0.0}, "structure": {"cell": {"a": 7.85, "c": 3.899}, "sites": [["Sr", "1a", 0, 0, 0], ["Co", "2c", "1/3", "2/3", 0], ["Al", "3f", 0.5, 0, 0], ["Al", "6m", 0.2152, 0.4304, 0.5]], "relaxed_in": "r²SCAN", "starting_structure": "a calculated one from the Materials Project"}, "ground_state": {"method": "r²SCAN", "program": "dft", "energy_above_hull_meV_per_atom": 0, "magnetic_order": "none"}, "notes_on_the_results": {"notes": ["Relaxing moves the nearest atoms: 9 Al by between 0.18 Å inwards and 0.08 Å outwards.", "A learned potential (PET-OMat) gave DFT its first guess, and found no other low minimum by pushing the atoms around this vacancy."]}, "run_times": {"this_property": ["The learned potential PET-OMat, relaxations of a supercell with a vacancy (71 atoms, 1 defect position): 51 s on 16 vCPUs (AMD EPYC).", "r²SCAN relaxation in a fixed cell, 2 runs (3×3×3 k-mesh): 42 s (71 atoms, 4 steps) and 45 s (72 atoms, 5 steps) on 16 vCPUs (AMD EPYC).", "r²SCAN single point, 5 runs: from 26 s (71 atoms, 3×3×3 k-mesh) to 1.7 min (71 atoms, 175 k-points) on 16 vCPUs (AMD EPYC), summing to 4.9 min.", "r²SCAN single point (12 atoms, 162 k-points): 11 s on 4 vCPUs (AMD EPYC).", "Together these used 1.9 vCPU-hours.", "Its runs, timed or not, include those on the perfect crystal, but not any shared ones behind its element's energy."]}}